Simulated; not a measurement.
{"formula": "CrRu4Al3", "space_group": "I4/mmm", "property": "plasma frequency and Fermi velocity", "method": {"name": "r²SCAN", "program": "The DFT code and BoltzTraP2 26.3.1", "known_error": "In our tests on 28 metals, its plasma frequencies missed the measured ones by 13% in the median and were mostly too high, most of all in the magnets Fe and FeSn, at 1.7 and 2.6 times the measured."}, "notes": ["BoltzTraP2 interpolated the bands from 1183 irreducible k-points. The sums over the Fermi surface are at 300 K, without spin–orbit coupling. The plasma frequency is Drude's, unscreened. All electrons are taken to have one mean free path λ, which isn't calculated. Correlations that make electrons heavier are left out.", "The remaining notes are on the crystal's structure and ground state.", "r²SCAN puts the magnetic metals Cr, Fe and Co too low in energy beside many of their compounds, so one that has been made can seem unstable, most of all where that element is among its competing phases."], "structure": {"cell": {"a": 4.191, "c": 11.921}, "sites": [["Cr", "2a", 0, 0, 0], ["Ru", "8g", 0, 0.5, 0.1226], ["Al", "2b", 0, 0, 0.5], ["Al", "4e", 0, 0, 0.2513]], "relaxed_in": "r²SCAN", "starting_structure": "a guess, made by putting other elements into another crystal's structure, and relaxing or resizing it with learned potentials"}, "values": {"plasma_frequency_eV": 3.67, "rms_fermi_velocity_1e5_m_per_s": 3.89, "resistivity_times_mean_free_path_1e-16_ohm_m2": 16.0, "lowest_plasma_frequency_eV": 2.76, "highest_plasma_frequency_eV": 4.04, "resistivity_times_mean_free_path_along_best_axis_1e-16_ohm_m2": 14.0, "resistivity_times_mean_free_path_along_worst_axis_1e-16_ohm_m2": 22.5}, "ground_state": {"method": "r²SCAN", "program": "dft", "energy_above_hull_meV_per_atom": 9, "magnetic_order": "none"}, "notes_on_the_results": {"notes": ["The plasma frequency is 4.04 eV in the ab plane and 2.76 along c, with a root mean square of 3.67. On their own k-mesh, these sums have 0.45 states per eV and atom at the Fermi level.", "The resistivity times λ is 14.0 × 10⁻¹⁶ Ω m² in the ab plane and 22.5 along c, with a harmonic mean of 16.0."]}, "run_times": {"this_property": ["r²SCAN single point with band energies, 2 runs (8 atoms, 400 k-points): 11 s (bands at 87 k-points) and 16 s (bands at 180 k-points) on 4 vCPUs (AMD EPYC).", "r²SCAN single point with band energies, 5 runs (8 atoms, 400 k-points): from 8 s (bands at 320 k-points) to 13 s (bands at 1,183 k-points) on 16 vCPUs (AMD EPYC), summing to 51 s.", "BoltzTraP2, band interpolation and Boltzmann transport, 4 runs (8 atoms, 8 bands): from 4 s (87 irreducible k-points) to 14 s (1,183 irreducible k-points) on 4 vCPUs (AMD EPYC), summing to 27 s.", "Together these used 17 vCPU-minutes."]}}